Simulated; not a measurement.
{"series": "Responses to fields and strains: ZrO2 with n Mg on cation sites and 2n Ta on cation sites, in a cell of 32 formula units, stress-free", "what_changes": "the number n", "about": "These values are gathered from the members' own records, and the series may have further members that aren't given here. A pair of members is compared in the methods that have both. The methods disagree on it if two put it in opposite orders, each by more than any stated margin, and it's otherwise too close to tell if one is within that margin. Signs are counted likewise. A percentage is null where the mean size is within the margin. Agreement between methods doesn't show that they're right.", "quantities": [{"quantity": "the polar phase's mean static permittivity", "methods_and_checks": ["DFT, for one domain at 0 K, from structures that the learned potential PET-MAD proposed. Each functional has its own relaxations. Against measurements, the static permittivity of stress-free cells in r²SCAN+rVV10 had errors of −31 to +145% (8 values) in HfO2 and its alloys and −11 to +27% (6 values) in ZrO2 and its alloys."], "members": [{"member": "n = 0 (Zr32O64)", "r²SCAN+rVV10": 25.0, "r²SCAN": 25.8, "PBEsol": 26.4, "LDA": 24.5, "HSE06": 24.8}, {"member": "n = 1 (Zr29Ta2MgO64)", "r²SCAN+rVV10": 25.3, "r²SCAN": 26.2, "PBEsol": 26.6, "LDA": 24.8, "HSE06": 25.1}, {"member": "n = 2 (Zr26Ta4Mg2O64)", "r²SCAN+rVV10": 25.8, "r²SCAN": 26.9, "PBEsol": 27.0, "LDA": 25.3, "HSE06": 25.9}], "agreement": {"margin": 0.3, "all methods": {"on_each_member's_sign": {"agree": 3, "disagree": 0}, "on_each_pair's_order": {"agree": 2, "disagree": 0, "too_close_to_tell": 1}}, "r²SCAN against r²SCAN+rVV10": {"on_each_member's_sign": {"agree": 3, "disagree": 0}, "on_each_pair's_order": {"agree": 2, "disagree": 0, "too_close_to_tell": 1}, "mean_difference": 0.933, "mean_absolute_difference_as_percent_of_the_mean_size": 3.7, "mean_absolute_difference_in_changes_between_members_as_percent_of_their_mean_size": 37.5}, "PBEsol against r²SCAN+rVV10": {"on_each_member's_sign": {"agree": 3, "disagree": 0}, "on_each_pair's_order": {"agree": 2, "disagree": 0, "too_close_to_tell": 1}, "mean_difference": 1.3, "mean_absolute_difference_as_percent_of_the_mean_size": 5.1, "mean_absolute_difference_in_changes_between_members_as_percent_of_their_mean_size": 25.0}, "LDA against r²SCAN+rVV10": {"on_each_member's_sign": {"agree": 3, "disagree": 0}, "on_each_pair's_order": {"agree": 2, "disagree": 0, "too_close_to_tell": 1}, "mean_difference": -0.5, "mean_absolute_difference_as_percent_of_the_mean_size": 2.0, "mean_absolute_difference_in_changes_between_members_as_percent_of_their_mean_size": 0.0}, "HSE06 against r²SCAN+rVV10": {"on_each_member's_sign": {"agree": 3, "disagree": 0}, "on_each_pair's_order": {"agree": 2, "disagree": 0, "too_close_to_tell": 1}, "mean_difference": -0.1, "mean_absolute_difference_as_percent_of_the_mean_size": 0.7, "mean_absolute_difference_in_changes_between_members_as_percent_of_their_mean_size": 37.5}}}, {"quantity": "the polar phase's e33, in C/m²", "methods_and_checks": ["DFT, for one domain at 0 K, from structures that the learned potential PET-MAD proposed. Each functional has its own relaxations. Signs are for an axis along the polarisation, as counted from the fluorite structure. This quantity wasn't checked against measurements in HfO2 or ZrO2."], "members": [{"member": "n = 0 (Zr32O64)", "r²SCAN+rVV10": -1.66, "r²SCAN": -1.48, "PBEsol": -1.56, "LDA": -1.78, "HSE06": -1.41}, {"member": "n = 1 (Zr29Ta2MgO64)", "r²SCAN+rVV10": -1.68, "r²SCAN": -1.53, "PBEsol": -1.57, "LDA": -1.78, "HSE06": -1.46}, {"member": "n = 2 (Zr26Ta4Mg2O64)", "r²SCAN+rVV10": -1.74, "r²SCAN": -1.64, "PBEsol": -1.6, "LDA": -1.8, "HSE06": -1.59}], "agreement": {"margin": 0.015, "all methods": {"on_each_member's_sign": {"agree": 3, "disagree": 0}, "on_each_pair's_order": {"agree": 2, "disagree": 0, "too_close_to_tell": 1}}, "r²SCAN against r²SCAN+rVV10": {"on_each_member's_sign": {"agree": 3, "disagree": 0}, "on_each_pair's_order": {"agree": 3, "disagree": 0}, "mean_difference": 0.143, "mean_absolute_difference_as_percent_of_the_mean_size": 8.5, "mean_absolute_difference_in_changes_between_members_as_percent_of_their_mean_size": 100.0}, "PBEsol against r²SCAN+rVV10": {"on_each_member's_sign": {"agree": 3, "disagree": 0}, "on_each_pair's_order": {"agree": 2, "disagree": 0, "too_close_to_tell": 1}, "mean_difference": 0.117, "mean_absolute_difference_as_percent_of_the_mean_size": 6.9, "mean_absolute_difference_in_changes_between_members_as_percent_of_their_mean_size": 50.0}, "LDA against r²SCAN+rVV10": {"on_each_member's_sign": {"agree": 3, "disagree": 0}, "on_each_pair's_order": {"agree": 2, "disagree": 0, "too_close_to_tell": 1}, "mean_difference": -0.0933, "mean_absolute_difference_as_percent_of_the_mean_size": 5.5, "mean_absolute_difference_in_changes_between_members_as_percent_of_their_mean_size": 75.0}, "HSE06 against r²SCAN+rVV10": {"on_each_member's_sign": {"agree": 3, "disagree": 0}, "on_each_pair's_order": {"agree": 3, "disagree": 0}, "mean_difference": 0.207, "mean_absolute_difference_as_percent_of_the_mean_size": 12.2, "mean_absolute_difference_in_changes_between_members_as_percent_of_their_mean_size": 125.0}}}, {"quantity": "the polar phase's d33 with its plane clamped, in pm/V", "methods_and_checks": ["DFT, for one domain at 0 K, from structures that the learned potential PET-MAD proposed. Each functional has its own relaxations. Signs are for an axis along the polarisation, as counted from the fluorite structure. This quantity wasn't checked against measurements in HfO2 or ZrO2."], "members": [{"member": "n = 0 (Zr32O64)", "r²SCAN+rVV10": -4.43, "r²SCAN": -3.9, "PBEsol": -4.29, "LDA": -4.76, "HSE06": -3.56}, {"member": "n = 1 (Zr29Ta2MgO64)", "r²SCAN+rVV10": -4.54, "r²SCAN": -4.09, "PBEsol": -4.36, "LDA": -4.82, "HSE06": -3.74}, {"member": "n = 2 (Zr26Ta4Mg2O64)", "r²SCAN+rVV10": -4.74, "r²SCAN": -4.45, "PBEsol": -4.51, "LDA": -4.93, "HSE06": -4.16}], "agreement": {"margin": 0.05, "all methods": {"on_each_member's_sign": {"agree": 3, "disagree": 0}, "on_each_pair's_order": {"agree": 3, "disagree": 0}}, "r²SCAN against r²SCAN+rVV10": {"on_each_member's_sign": {"agree": 3, "disagree": 0}, "on_each_pair's_order": {"agree": 3, "disagree": 0}, "mean_difference": 0.423, "mean_absolute_difference_as_percent_of_the_mean_size": 9.3, "mean_absolute_difference_in_changes_between_members_as_percent_of_their_mean_size": 77.4}, "PBEsol against r²SCAN+rVV10": {"on_each_member's_sign": {"agree": 3, "disagree": 0}, "on_each_pair's_order": {"agree": 3, "disagree": 0}, "mean_difference": 0.183, "mean_absolute_difference_as_percent_of_the_mean_size": 4.0, "mean_absolute_difference_in_changes_between_members_as_percent_of_their_mean_size": 29.0}, "LDA against r²SCAN+rVV10": {"on_each_member's_sign": {"agree": 3, "disagree": 0}, "on_each_pair's_order": {"agree": 3, "disagree": 0}, "mean_difference": -0.267, "mean_absolute_difference_as_percent_of_the_mean_size": 5.8, "mean_absolute_difference_in_changes_between_members_as_percent_of_their_mean_size": 45.2}, "HSE06 against r²SCAN+rVV10": {"on_each_member's_sign": {"agree": 3, "disagree": 0}, "on_each_pair's_order": {"agree": 3, "disagree": 0}, "mean_difference": 0.75, "mean_absolute_difference_as_percent_of_the_mean_size": 16.4, "mean_absolute_difference_in_changes_between_members_as_percent_of_their_mean_size": 93.5}}}, {"quantity": "the tetragonal phase's mean static permittivity", "methods_and_checks": ["DFT, for one domain at 0 K, from structures that the learned potential PET-MAD proposed. Each functional has its own relaxations. Against measurements, the static permittivity of stress-free cells in r²SCAN+rVV10 had errors of −31 to +145% (8 values) in HfO2 and its alloys and −11 to +27% (6 values) in ZrO2 and its alloys."], "members": [{"member": "n = 0 (Zr32O64)", "r²SCAN+rVV10": 48.7, "r²SCAN": 56.8, "PBEsol": 51.5, "LDA": 40.2, "HSE06": 52.3}, {"member": "n = 1 (Zr29Ta2MgO64)", "r²SCAN+rVV10": 62.3, "r²SCAN": 77.7, "PBEsol": 66.0, "LDA": 48.2, "HSE06": 67.4}, {"member": "n = 2 (Zr26Ta4Mg2O64)", "note": "In r²SCAN and HSE06 the tetragonal cell has distorted with the cell's own period, and only 77% of the Hf and Zr that could have eight bonds keep them. That can halve its permittivity.", "r²SCAN+rVV10": 46.2, "r²SCAN": 57.7, "PBEsol": 47.8, "LDA": 49.1, "HSE06": 49.4}], "agreement": {"margin": 0.5, "all methods": {"on_each_member's_sign": {"agree": 3, "disagree": 0}, "on_each_pair's_order": {"agree": 1, "disagree": 2}}, "r²SCAN against r²SCAN+rVV10": {"on_each_member's_sign": {"agree": 3, "disagree": 0}, "on_each_pair's_order": {"agree": 2, "disagree": 1}, "mean_difference": 11.7, "mean_absolute_difference_as_percent_of_the_mean_size": 22.3, "mean_absolute_difference_in_changes_between_members_as_percent_of_their_mean_size": 45.3}, "PBEsol against r²SCAN+rVV10": {"on_each_member's_sign": {"agree": 3, "disagree": 0}, "on_each_pair's_order": {"agree": 3, "disagree": 0}, "mean_difference": 2.7, "mean_absolute_difference_as_percent_of_the_mean_size": 5.2, "mean_absolute_difference_in_changes_between_members_as_percent_of_their_mean_size": 13.0}, "LDA against r²SCAN+rVV10": {"on_each_member's_sign": {"agree": 3, "disagree": 0}, "on_each_pair's_order": {"agree": 1, "disagree": 2}, "mean_difference": -6.57, "mean_absolute_difference_as_percent_of_the_mean_size": 16.2, "mean_absolute_difference_in_changes_between_members_as_percent_of_their_mean_size": 105.6}, "HSE06 against r²SCAN+rVV10": {"on_each_member's_sign": {"agree": 3, "disagree": 0}, "on_each_pair's_order": {"agree": 3, "disagree": 0}, "mean_difference": 3.97, "mean_absolute_difference_as_percent_of_the_mean_size": 7.6, "mean_absolute_difference_in_changes_between_members_as_percent_of_their_mean_size": 11.8}}}, {"quantity": "the monoclinic phase's mean static permittivity", "methods_and_checks": ["DFT, for one domain at 0 K, from structures that the learned potential PET-MAD proposed. Each functional has its own relaxations. Against measurements, the static permittivity of stress-free cells in r²SCAN+rVV10 had errors of −31 to +145% (8 values) in HfO2 and its alloys and −11 to +27% (6 values) in ZrO2 and its alloys."], "members": [{"member": "n = 0 (Zr32O64)", "r²SCAN+rVV10": 19.8, "r²SCAN": 20.1, "PBEsol": 20.6, "LDA": 19.5, "HSE06": 19.2}, {"member": "n = 1 (Zr29Ta2MgO64)", "r²SCAN+rVV10": 20.2, "r²SCAN": 20.5, "PBEsol": 21.0, "LDA": 19.8, "HSE06": 19.7}, {"member": "n = 2 (Zr26Ta4Mg2O64)", "r²SCAN+rVV10": 20.3, "r²SCAN": 20.7, "PBEsol": 21.1, "LDA": 20.0, "HSE06": 19.9}], "agreement": {"margin": 0.2, "all methods": {"on_each_member's_sign": {"agree": 3, "disagree": 0}, "on_each_pair's_order": {"agree": 2, "disagree": 0, "too_close_to_tell": 1}}, "r²SCAN against r²SCAN+rVV10": {"on_each_member's_sign": {"agree": 3, "disagree": 0}, "on_each_pair's_order": {"agree": 2, "disagree": 0, "too_close_to_tell": 1}, "mean_difference": 0.333, "mean_absolute_difference_as_percent_of_the_mean_size": 1.7, "mean_absolute_difference_in_changes_between_members_as_percent_of_their_mean_size": 20.0}, "PBEsol against r²SCAN+rVV10": {"on_each_member's_sign": {"agree": 3, "disagree": 0}, "on_each_pair's_order": {"agree": 2, "disagree": 0, "too_close_to_tell": 1}, "mean_difference": 0.8, "mean_absolute_difference_as_percent_of_the_mean_size": 4.0, "mean_absolute_difference_in_changes_between_members_as_percent_of_their_mean_size": 0.0}, "LDA against r²SCAN+rVV10": {"on_each_member's_sign": {"agree": 3, "disagree": 0}, "on_each_pair's_order": {"agree": 2, "disagree": 0, "too_close_to_tell": 1}, "mean_difference": -0.333, "mean_absolute_difference_as_percent_of_the_mean_size": 1.7, "mean_absolute_difference_in_changes_between_members_as_percent_of_their_mean_size": 20.0}, "HSE06 against r²SCAN+rVV10": {"on_each_member's_sign": {"agree": 3, "disagree": 0}, "on_each_pair's_order": {"agree": 2, "disagree": 0, "too_close_to_tell": 1}, "mean_difference": -0.5, "mean_absolute_difference_as_percent_of_the_mean_size": 2.5, "mean_absolute_difference_in_changes_between_members_as_percent_of_their_mean_size": 40.0}}}]}